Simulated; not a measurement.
{"formula": "B2TeO6", "space_group": "P2_1/c", "property": "effective masses", "method": {"name": "r²SCAN without spin–orbit coupling or phonons, as the bare bands' conductivity masses, averaged over each edge's carriers at 300 K", "program": "The DFT code and BoltzTraP2 26.3.1", "known_error": "We have no test on bands as narrow as its holes', whose masses depend strongly on the functional, and whose real carriers often hop as small polarons, while in our tests the electrons' masses of 12 semiconductors were 8% off HSE06's."}, "notes": ["A carrier's mass is the harmonic mean over directions.", "The distance to the next band is the least at one k-point, among the states within 0.1 eV of the edge.", "A density-of-states mass gives the effective density of states at 300 K, and can lie under the conductivity mass where a band isn't parabolic.", "Coordinates of k are in the reciprocal axes of the conventional cell.", "The remaining notes are on the crystal's structure and ground state.", "The gap in r²SCAN is typically 20 to 30% too narrow, by our tests."], "values": {"electron_mass_mₑ": 1.4, "electron_masses_by_direction_mₑ": {"at 3° from a": 0.65, "along b": 2.2, "at 3° from the normal to the ab plane": 4.6}, "electron_density_of_states_mass_mₑ": 1.6, "effective_density_of_conduction_states_at_300_K_per_cm3": 5.1e+19, "conduction_bottom_at": "Γ", "distance_to_the_next_conduction_band_eV": 0.0, "hole_mass_mₑ": 24, "hole_masses_by_direction_mₑ": {"at 2° from c": 18, "along b": 21, "at 2° from the normal to the bc plane": 42}, "hole_density_of_states_mass_mₑ": 21, "effective_density_of_valence_states_at_300_K_per_cm3": 2.4e+21, "valence_top_at": "near k = (0.11, 0.11, 0.44)", "distance_to_the_next_valence_band_eV": 0.0}, "structure": {"cell": {"a": 5.195, "b": 8.737, "c": 11.064, "beta": 101.9}, "sites": [["B", "4e", 0.0004, 0.2213, 0.1151], ["B", "4e", 0.4483, 0.6238, 0.1364], ["Te", "4e", 0.4349, 0.7083, 0.8674], ["O", "4e", 0.0789, 0.6314, 0.8612], ["O", "4e", 0.2161, 0.6235, 0.4048], ["O", "4e", 0.2493, 0.1739, 0.1156], ["O", "4e", 0.3557, 0.7441, 0.1944], ["O", "4e", 0.4395, 0.0202, 0.6846], ["O", "4e", 0.4428, 0.1507, 0.4641]], "relaxed_in": "r²SCAN", "starting_structure": "a calculated one from the Alexandria database"}, "ground_state": {"method": "r²SCAN", "program": "dft", "energy_above_hull_meV_per_atom": 114, "magnetic_order": "none"}, "run_times": {"this_property": ["r²SCAN single point with band energies, 5 runs (36 atoms, 24 k-points): from 12 s (bands at 38 k-points) to 48 s (bands at 320 k-points) on 16 vCPUs (AMD EPYC), summing to 2.6 min.", "r²SCAN single point with band energies (36 atoms, 24 k-points, bands at 1 k-point): 17 s on 4 vCPUs (AMD EPYC).", "BoltzTraP2, band interpolation and Boltzmann transport (36 atoms, 15 bands, 485 irreducible k-points): 7 s on 4 vCPUs (AMD EPYC).", "Together these used 43 vCPU-minutes."]}}